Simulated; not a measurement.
{"material": "amorphous Hf₉₂Te₈ oxide", "family": "optical oxide films and glasses", "design": {"base": "Hf", "second": "Te", "second_percent": 8, "third": null, "third_percent": 0, "fourth": null, "fourth_percent": 0}, "nominal_atomic_percent": {"Hf": 30.67, "O": 66.67, "Te": 2.67}, "method": "One cell of this glass, which learned potentials quenched from the melt and DFT then relaxed. One cell's values scatter about the glass's. Springs kept the hot anions from pairing. So fast a quench leaves more disorder than a real glass has, and the composition may really crystallise or unmix. VASP then calculated the cells in r²SCAN+rVV10 at one k-point, without spin. A cell counts as relaxed if no force is over 0.15 eV/Å. A learned potential proposes how the ions follow a strain or a field, and directions in which it slides are pinned. That can leave one cell's modulus a fifth too high. The moduli are Voigt's averages, an upper bound. Neighbours are counted within 1.32 times the cation's usual distance to its three nearest anions, and their means are over the cations. The mean bond length averages each kind of bond's median. The formation energy is from the elements' crystals and molecules, whose runs had their own cutoff and k-meshes, with no correction. The electrons' responses are plain r²SCAN's. The spectrum is of independent electrons on a finer mesh, with the empty bands raised by HSE06's shift. Tauc's line is fitted where α is 30,000 to 200,000 per cm, and no gap is given where it ends well below the cells' lowest transitions. The index is at 633 nm, from ε∞ in a finite field, with that spectrum's dispersion.", "check_against_measurements": {"summary": "Against measurements on dense films and bulk glasses of oxides and oxynitrides, this method's mean error, and its root-mean-square error in a change, were: density 1% low and 5% (45 cases); Young's modulus 18% low and 21% (29 cases); index 1% high and 3% (34 cases); dielectric constant κ 3% low and 37% (76 cases); Tauc gap 13% low and 23% (31 cases, and 1 with no value). Over amorphous materials of all sorts, they were 1% high and 2% for 50 bond lengths, and 1% high and 13% for 53 coordination numbers. No formation energy or thermal conductivity was compared.", "properties": {"density": {"bar": "met", "least_change_taken_as_resolved": "12%"}, "Young's modulus": {"bar": "missed, with an error in a change of 21% (23% among films), against a bar of 11% and 64% for predicting no change", "least_change_taken_as_resolved": "26%"}, "refractive index": {"bar": "missed, with an error in a change of 4.1% among films, against a bar of 3.5% and 19% for predicting no change", "least_change_taken_as_resolved": "7%"}, "dielectric constant κ": {"bar": "missed, with an error in a change of 37% (45% among films), against a bar of 15% and 90% for predicting no change", "least_change_taken_as_resolved": "57%"}, "Tauc gap": {"bar": "missed, with an error in a change of 23%, against a bar of 9% and 39% for predicting no change", "least_change_taken_as_resolved": "26%"}, "mean bond length": {"bar": "missed, with an error in a change of 2.7% among films, against a bar of 2% and 22% for predicting no change", "least_change_taken_as_resolved": "4%"}, "mean coordination number": {"bar": "missed, with an error in a change of 13% (15% among films), against a bar of 10% and 69% for predicting no change", "least_change_taken_as_resolved": "17%"}}}, "atoms_in_the_cell": {"Hf": 31, "O": 66, "Te": 2}, "density_g_per_cm3": 9.226, "youngs_modulus_gpa": 120.063, "mean_coordination": 6.242, "mean_bond_length_angstrom": 2.1, "formation_energy_ev_per_atom": -3.555, "static_dielectric_constant": 19.366, "refractive_index": 2.106, "tauc_gap_ev": 5.205, "bulk_modulus_gpa": 107.045, "shear_modulus_gpa": 45.718, "electronic_dielectric_constant": 4.298, "hse06_gap_between_levels_at_gamma_ev": 4.316, "failures": [], "structure_from_the_learned_potential": {"cubic_cell_side_angstrom": 10.745, "positions_angstrom": {"Hf": [[3.119, 4.161, 0.121], [9.568, 10.307, 1.235], [3.401, 3.229, 3.537], [5.782, 9.376, 5.473], [8.625, 4.701, 3.859], [8.639, 3.49, 6.701], [8.506, 2.813, 0.968], [0.349, 2.41, 9.756], [8.539, 5.636, 10.05], [10.512, 1.65, 3.708], [3.553, 6.267, 2.805], [7.185, 10.587, 9.159], [4.834, 9.418, 1.734], [5.574, 7.836, 9.768], [7.432, 6.834, 6.89], [3.442, 0.589, 9.123], [10.075, 8.339, 9.415], [6.075, 4.136, 8.63], [2.371, 8.967, 3.969], [9.002, 9.015, 4.453], [6.463, 5.581, 1.602], [5.507, 1.738, 0.512], [5.007, 2.222, 6.292], [0.224, 4.924, 1.446], [4.044, 5.925, 6.029], [6.94, 1.412, 3.523], [10.246, 0.495, 6.941], [1.952, 9.036, 7.437], [2.211, 1.004, 1.519], [1.81, 2.658, 6.916], [1.875, 7.878, 0.402]], "O": [[7.173, 10.318, 4.308], [0.38, 8.352, 4.406], [1.807, 5.808, 0.374], [1.781, 1.038, 10.304], [8.471, 0.48, 7.763], [5.456, 0.874, 9.246], [8.862, 8.982, 2.517], [9.89, 3.997, 10.499], [9.817, 0.006, 4.993], [6.458, 8.858, 8.329], [10.072, 4.555, 5.469], [1.857, 3.613, 8.95], [10.618, 9.297, 7.596], [0.373, 9.228, 0.367], [5.336, 0.271, 6.382], [4.496, 5.045, 1.339], [3.577, 1.996, 7.719], [7.022, 4.238, 10.571], [6.727, 2.941, 2.023], [6.781, 2.709, 7.274], [6.989, 5.673, 3.467], [8.832, 7.055, 8.466], [7.029, 6.856, 0.123], [2.304, 9.867, 5.706], [3.972, 0.328, 0.399], [3.08, 7.176, 4.6], [3.745, 2.52, 1.618], [5.481, 7.305, 6.111], [10.243, 2.595, 7.841], [5.215, 7.355, 2.165], [10.348, 5.914, 3.228], [7.618, 5.084, 5.915], [8.216, 4.501, 8.374], [3.532, 9.523, 8.463], [1.34, 3.242, 0.728], [3.097, 2.626, 5.41], [5.297, 2.341, 4.279], [1.34, 7.874, 9.152], [2.819, 9.951, 2.212], [4.259, 4.976, 4.253], [6.182, 6.169, 8.494], [8.77, 9.66, 10.154], [2.033, 7.527, 2.368], [3.801, 8.226, 0.123], [0.404, 1.948, 5.616], [9.219, 7.02, 5.312], [1.358, 0.732, 7.88], [10.006, 3.346, 2.616], [1.768, 2.033, 3.263], [2.143, 4.715, 2.728], [9.889, 1.404, 0.19], [2.191, 4.734, 6.665], [4.686, 3.232, 9.956], [0.403, 0.23, 2.38], [8.706, 1.145, 2.448], [8.587, 5.017, 1.587], [7.412, 1.429, 10.644], [6.146, 9.406, 0.118], [5.807, 0.443, 2.134], [3.501, 5.612, 9.21], [2.632, 7.11, 7.136], [7.634, 8.608, 5.949], [10.15, 6.684, 0.028], [4.542, 9.309, 3.894], [4.862, 4.325, 6.962], [8.309, 2.721, 4.666]], "Te": [[0.235, 6.39, 4.979], [1.816, 5.679, 8.335]]}}, "structure_relaxed_by_dft": {"cubic_cell_side_angstrom": 10.72, "positions_angstrom": {"Hf": [[3.122, 4.178, 0.223], [9.495, 10.308, 1.176], [3.409, 3.179, 3.528], [5.765, 9.343, 5.453], [8.602, 4.747, 3.944], [8.611, 3.364, 6.748], [8.467, 2.844, 1.003], [0.317, 2.488, 9.785], [8.497, 5.664, 9.994], [10.465, 1.646, 3.694], [3.594, 6.245, 2.831], [7.183, 10.646, 9.055], [4.806, 9.399, 1.713], [5.567, 7.884, 9.694], [7.413, 6.804, 6.835], [3.42, 0.591, 9.09], [10.057, 8.321, 9.366], [6.053, 4.127, 8.649], [2.324, 8.913, 3.93], [8.948, 8.959, 4.371], [6.493, 5.659, 1.623], [5.483, 1.715, 0.509], [4.968, 2.242, 6.285], [0.225, 4.932, 1.456], [4.009, 5.905, 6.042], [6.91, 1.399, 3.52], [10.279, 0.442, 6.866], [1.975, 9.054, 7.446], [2.163, 0.993, 1.483], [1.794, 2.672, 6.935], [1.873, 7.923, 0.446]], "O": [[7.121, 10.237, 4.238], [0.314, 8.289, 4.404], [1.78, 5.824, 0.313], [1.737, 1.07, 10.238], [8.485, 0.63, 7.652], [5.429, 0.882, 9.219], [8.789, 8.959, 2.437], [9.85, 4.041, 10.513], [9.772, 10.691, 4.936], [6.478, 8.894, 8.253], [10.082, 4.524, 5.555], [1.864, 3.645, 8.969], [10.582, 9.225, 7.527], [0.329, 9.232, 0.354], [5.338, 0.286, 6.346], [4.559, 5.058, 1.361], [3.565, 2.046, 7.73], [7.009, 4.302, 10.608], [6.685, 2.892, 2.014], [6.717, 2.673, 7.31], [6.912, 5.624, 3.534], [8.847, 7.009, 8.373], [7.031, 6.92, 0.107], [2.277, 9.791, 5.666], [3.918, 0.317, 0.383], [3.004, 7.126, 4.621], [3.73, 2.487, 1.602], [5.471, 7.284, 6.094], [10.351, 2.556, 7.821], [5.237, 7.371, 2.197], [10.49, 5.802, 3.297], [7.619, 4.991, 5.968], [8.218, 4.372, 8.417], [3.601, 9.482, 8.464], [1.317, 3.234, 0.757], [3.058, 2.635, 5.411], [5.266, 2.346, 4.27], [1.362, 7.917, 9.163], [2.735, 9.847, 2.12], [4.203, 4.938, 4.276], [6.252, 6.162, 8.5], [8.753, 9.693, 10.03], [2.022, 7.428, 2.375], [3.815, 8.177, 0.137], [0.418, 1.904, 5.595], [9.071, 6.856, 5.079], [1.471, 0.578, 7.773], [9.965, 3.339, 2.603], [1.756, 2.013, 3.248], [2.255, 4.67, 2.565], [9.845, 1.441, 0.206], [2.206, 4.74, 6.693], [4.681, 3.237, 9.983], [0.365, 0.238, 2.341], [8.656, 1.139, 2.443], [8.581, 5.076, 1.659], [7.4, 1.45, 10.593], [6.122, 9.434, 0.09], [5.744, 0.443, 2.145], [3.562, 5.604, 9.23], [2.683, 7.115, 7.18], [7.647, 8.588, 5.923], [10.109, 6.7, 0.006], [4.464, 9.276, 3.886], [4.88, 4.332, 6.958], [8.3, 2.7, 4.663]], "Te": [[0.205, 6.356, 5.063], [1.866, 5.693, 8.392]]}}, "run_times": ["melt and quench on the learned potential PET-MAD-S 1.6 (with VASP's single points, to correct its pressure), 6 runs (99 to 102 atoms): 5,348 to 7,030 s each on 4 vCPUs (AMD EPYC, Intel Xeon).", "r²SCAN+rVV10 relaxation in VASP, 6 runs (99 to 102 atoms): 356 to 1,684 s each on 16 vCPUs (AMD EPYC, Intel Xeon).", "r²SCAN response to a field in VASP, 4 runs (99 to 102 atoms): 1,382 to 2,427 s each on 16 vCPUs (AMD EPYC).", "r²SCAN+rVV10 force constants in VASP, 4 runs (99 to 102 atoms): 652 to 1,104 s each on 16 vCPUs (AMD EPYC, Intel Xeon).", "r²SCAN+rVV10 elastic constants in VASP, 6 runs (99 to 102 atoms): 853 to 1,842 s each on 16 vCPUs (AMD EPYC, Intel Xeon).", "HSE06 levels in VASP, 4 runs (99 to 102 atoms): 235 to 394 s each on 16 vCPUs (AMD EPYC).", "r²SCAN optical spectrum in VASP, 4 runs (99 to 102 atoms): 587 to 990 s each on 16 vCPUs (AMD EPYC, Intel Xeon)."]}